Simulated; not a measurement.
{"formula": "AgMg2AlTe4", "space_group": "I-42m", "property": "point defect", "of": {"defect": "Mg on Ag's site"}, "method": {"name": "HSE06 supercell at one k-point, with the atoms held where r²SCAN+rVV10 left them after a search in PBEsol, and corrected for its size", "program": "VASP 6.6.1, with our DFT code for the band gap and the permittivities, and pydefect 0.10.1 for the correction", "known_error": "This sort of defect wasn't checked systematically, but donors' levels deeper than 0.1 eV were 0.3 eV from measured ones on average, and anion vacancies' 0.5 eV."}, "notes": ["Charges from +1 to −1 were calculated, in a supercell of 48 atoms whose images lie 11.9 Å apart. There, at one mean-value k-point, away from Γ, VASP relaxed eleven defect structures with PBEsol, and then, with r²SCAN+rVV10, the best at each charge that the defect held. A relaxation stops, often at its first step in the second functional, once it is predicted to gain under 4 meV more in the first or 8 meV in the second, and that gain is counted. One that runs out of steps may have up to 50 meV left. The size correction (after Kumagai and Oba) uses a static permittivity of 8.0 to 8.1 by axis.", "Only the nearest neighbours are listed, so longer bonds may be left out.", "The remaining notes are on the crystal's structure and ground state.", "r²SCAN+rVV10 puts Cu's and Ag's filled d levels too high, so such a compound's gap is typically 0.6 to 1.1 eV too narrow, and can close.", "With spin–orbit coupling a gap in r²SCAN+rVV10 is usually too narrow, so it needn't be nearer the real one than the gap without."], "caution": "Some of these results are doubtful; see the notes after them.", "values": {"host_band_gap_eV": 2.68, "stable_charges": [1, 0], "further_charges_may_be_stable": true, "transition_levels": [{"charges": "+1/0", "above_valence_band_eV": 2.64, "below_conduction_band_eV": 0.04, "kind": "shallow donor"}]}, "structure": {"cell": {"a": 6.402, "c": 12.414}, "sites": [["Ag", "2a", 0, 0, 0], ["Mg", "4d", 0, 0.5, 0.25], ["Al", "2b", 0, 0, 0.5], ["Te", "8i", 0.2378, 0.2378, 0.3794]], "relaxed_in": "r²SCAN+rVV10", "starting_structure": "a calculated one from the Alexandria database"}, "ground_state": {"method": "r²SCAN+rVV10", "program": "our DFT code", "energy_above_hull_meV_per_atom": 6, "magnetic_order": "none"}, "notes_on_the_results": {"notes": ["VASP then ran HSE06 on four of the defect's structures and on the perfect cell, with the atoms held. Those are the states that were stable in r²SCAN or might become so, and the hybrid hasn't tested any other charge. The valence-band top is the perfect cell's highest level, moved by r²SCAN's step from its k-point to the true top, and the gap of 2.7 eV is HSE06's by our DFT code. These values leave out spin–orbit coupling, which narrows the ground state's gap by 0.19 eV.", "As the Fermi level rises through the gap, the defect's charge goes from +1 to 0. (+1/0) is shallow: no deeper state of its electron was found, and a hydrogen-like model with a calculated band mass of 0.19 free-electron masses binds it by roughly 0.039 eV. No negative state was found to be stable in the gap (but no starting structure put a second electron into the first one's distortion).", "Counting from the valence-band top, the study from r²SCAN+rVV10's energies, in the same gap, has (+1/0) at 2.60 eV. That study's energy at a charge of 0 isn't plain r²SCAN's, whose self-interaction tends to spread a carrier. The trapped electron's energy is taken from its orbital, as calculated in the same structure without that carrier. Not all of that study's levels are settled.", "At a charge of +1, it has 4 Te at 2.80 Å, where Ag had 4 Te at 2.81 Å.", "A shallow level's depth isn't the hybrid's own, since the model takes its mass and permittivity from the study in r²SCAN. HSE06 often makes so wide a gap too narrow, by a few tenths of an eV or, in the widest, by over 2 eV, so levels may lie further from one edge or both than is given, and one just inside the true gap may be missed."]}, "run_times": {"this_property": ["Our DFT code, r²SCAN single point, 2 runs (8 atoms): 10 s (36 k-points) and 26 s (147 k-points) on 4 vCPUs.", "Our DFT code, r²SCAN single point with band energies, 3 runs (8 atoms): from 5 s (75 k-points, bands at 4 k-points) to 17 s (36 k-points, bands at 39 k-points) on 4 vCPUs (Intel Xeon 6975P-C), summing to 30 s.", "Our DFT code, HSE06 single point with band energies (8 atoms, 75 k-points, bands at 3 k-points): 78 s on 16 vCPUs (AMD EPYC).", "Our DFT code, r²SCAN DFPT Γ-point phonons, permittivity and Born charges with their ground state (8 atoms, 75 k-points, 7×7×7 k-mesh for the density and further k-points of its own for the field's response): 43 s on 16 vCPUs (AMD EPYC).", "pydefect, finite-size charge corrections, 16 runs: 2 to 4 s each on 4 vCPUs (AMD EPYC), summing to 39 s.", "Its runs, timed or not, include those on the perfect crystal, and the semilocal search for the defect's structures."]}}